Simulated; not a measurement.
{"formula": "TcSbO2F8", "space_group": "P2_1/c", "property": "electric field gradients and quadrupole couplings", "method": {"name": "r²SCAN+rVV10", "program": "dft", "known_error": "In our tests on 74 crystals, 83 quadrupole couplings of various elements lay typically 10% from the measured ones, and within 25% four times in five, though small ones can be far off."}, "notes": ["The gradients are for atoms at rest. Vzz is the tensor's principal value of largest size. A coupling is the size of eQVzz/h, for the isotope's tabulated quadrupole moment Q (Stone, IAEA, INDC(NDS)-0833, 2021). A site's number counts its element's sites in the structure's order.", "Spin–orbit coupling is left out, which can move the gradients at and beside Sb. In our tests it moved some heavy elements' by next to nothing, and Bi's in Bi₂Se₃ by over half.", "The remaining notes are on the crystal's structure and ground state.", "The gap of a halide in r²SCAN+rVV10 is typically 25 to 35% too narrow, by our tests."], "caution": "Some of these results are doubtful; see the notes after them.", "values": {"sites": {"Tc": {"Vzz_1e21_V_per_m2": -11.4, "asymmetry": 0.84, "isotope": "99Tc", "quadrupole_coupling_size_MHz": 35.5, "highest_NQR_line_MHz": 5.56}, "Sb": {"Vzz_1e21_V_per_m2": 18.8, "asymmetry": 0.03, "Vzz_axis": "towards a neighbouring F", "isotope": "121Sb", "quadrupole_coupling_size_MHz": 247, "highest_NQR_line_MHz": 74.0}, "O1": {"Vzz_1e21_V_per_m2": 5.13, "asymmetry": 0.57, "isotope": "17O", "quadrupole_coupling_size_MHz": 3.17, "highest_NQR_line_MHz": 0.902}, "O2": {"Vzz_1e21_V_per_m2": 5.2, "asymmetry": 0.43, "isotope": "17O", "quadrupole_coupling_size_MHz": 3.22, "highest_NQR_line_MHz": 0.933}, "F1": {"Vzz_1e21_V_per_m2": 13.5, "asymmetry": 0.08}, "F2": {"Vzz_1e21_V_per_m2": 13.4, "asymmetry": 0.09}, "F3": {"Vzz_1e21_V_per_m2": 17.4, "asymmetry": 0.1}, "F4": {"Vzz_1e21_V_per_m2": 16.6, "asymmetry": 0.04}, "F5": {"Vzz_1e21_V_per_m2": 17.2, "asymmetry": 0.04}, "F6": {"Vzz_1e21_V_per_m2": 15.7, "asymmetry": 0.21}, "F7": {"Vzz_1e21_V_per_m2": 16.6, "asymmetry": 0.09}, "F8": {"Vzz_1e21_V_per_m2": 16.5, "asymmetry": 0.03}}}, "structure": {"cell": {"a": 7.082, "b": 10.261, "c": 11.381, "beta": 126.04}, "sites": [["Tc", "4e", 0.0022, 0.1725, 0.155], ["Sb", "4e", 0.402, 0.0177, 0.6824], ["O", "4e", 0.053, 0.5259, 0.3144], ["O", "4e", 0.2548, 0.7437, 0.4439], ["F", "4e", 0.0435, 0.1348, 0.0151], ["F", "4e", 0.1296, 0.2507, 0.3292], ["F", "4e", 0.1756, 0.1497, 0.6462], ["F", "4e", 0.1885, 0.6126, 0.1451], ["F", "4e", 0.2825, 0.0186, 0.4859], ["F", "4e", 0.3783, 0.1189, 0.2828], ["F", "4e", 0.3807, 0.6461, 0.7781], ["F", "4e", 0.4765, 0.5148, 0.6203]], "relaxed_in": "r²SCAN+rVV10", "starting_structure": "a measured one from the Crystallography Open Database"}, "ground_state": {"method": "r²SCAN+rVV10", "program": "dft", "energy_above_hull_meV_per_atom": 0, "magnetic_order": "none"}, "notes_on_the_results": {"notes": ["Among the atoms of Sb, Vzz lies along 2 different directions.", "By Löwdin's projections, Sb's p orbital along the axis of Vzz holds 0.49 electrons, and the two across it 0.48 each on average. These counts move charge from anions to cations, so they compare only between sites with like neighbours, and to about 0.03 electron. In our tests an imbalance of under 0.2 electron followed the gradient poorly.", "Where the asymmetry is near 1, Vzz's sign and axis say little.", "The remaining notes are on the crystal's structure and ground state.", "Its volume ends 7% smaller than in the measured structure from which it began. The calculation leaves out thermal and zero-point expansion."]}, "run_times": {"this_property": ["r²SCAN+rVV10 single point with electric field gradients (48 atoms, 72 k-points): 48 s on 16 vCPUs (AMD EPYC).", "r²SCAN+rVV10 single point (48 atoms, 72 k-points): 70 s on 16 vCPUs (AMD EPYC).", "Together these used 31 vCPU-minutes."]}}